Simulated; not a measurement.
{"formula": "Cd6FeO8", "space_group": "I4/mmm", "property": "magnetocrystalline anisotropy and orbital moments", "method": {"name": "r²SCAN with spin–orbit coupling, in the projected form, by second variation", "program": "dft", "known_error": "Our tests hardly cover such a crystal, and so don't give its error. r²SCAN has no unique form for spins that can tilt. On 60 random magnets with small cells, in the DFT code but with older PAW data and coarser k-meshes, the spin–orbit part in its multicollinear form, which we trust less, differed from the projected form's by a median of 21%, and had the other sign for 6. In the projected form, second variation came within 10% of self-consistent runs for 56 of the 58 of those that had both."}, "notes": ["The anisotropy field is 2K/M, the magnetic hardness is √(K/μ₀M²), and the bound on the energy product is for a coercivity as large as that field.", "None of the insulators with first-row d³ or high-spin d⁵ ions that we set against measurement had a measured anisotropy over 0.3 meV per magnetic atom. Where the calculated one was larger, PBE and r²SCAN have differed by as much as a factor of two or three.", "An element's sites are numbered as they come in the structure.", "The remaining notes are on the crystal's structure and ground state.", "In our tests on oxides, the gap in r²SCAN with a U missed measured ones by 0.5 eV on average, and was about as often too wide as too narrow.", "r²SCAN+U can choose the wrong magnetic order, or give one to a crystal that really has none.", "With a U, an order of the d orbitals can distort a crystal far more than it really does."], "caution": "Some of these results are doubtful; see the notes after them.", "values": {"anisotropy_constant_MJ_per_m3": 0.76, "anisotropy_energy_meV_per_magnetic_atom": 0.95, "easy_axis": "c", "direction_is_clear_of_the_known_error": null, "anisotropy_field_T": 8.2, "magnetic_hardness_parameter": 4.19, "bound_on_the_energy_product_kJ_per_m3": 11, "spin_magnetisation_T": 0.23, "orbital_moments_μB": {"spins along c": {"Fe": 0.001, "O3": 0.003}, "spins along a": {"Fe": 0.018, "O3": 0.001}}}, "structure": {"cell": {"a": 6.512, "c": 9.435}, "sites": [["Cd", "4c", 0, 0.5, 0], ["Cd", "8f", 0.25, 0.25, 0.25], ["Fe", "2a", 0, 0, 0], ["O", "4d", 0, 0.5, 0.25], ["O", "4e", 0, 0, 0.2268], ["O", "8h", 0.2071, 0.2071, 0]], "relaxed_in": "r²SCAN+U (U = 2.5 eV on Fe)", "starting_structure": "a calculated one, made by putting other elements into a structure from the Materials Project or the Crystallography Open Database and relaxing it with the learned potential PET-OMat"}, "ground_state": {"method": "r²SCAN+U", "program": "dft", "energy_above_hull_meV_per_atom": 47, "magnetic_order": "ferromagnetic"}, "notes_on_the_results": {"notes": ["These values may be far off, even in sign, since it is an insulator whose Fe has 4 of one spin's d orbitals, and none of the other's, over 80% full.", "Spin–orbit coupling is added to the collinear state by second variation. In r²SCAN the spin moments within atomic spheres are Fe 3.22, O2 0.12 μB. This calculation leaves out the U, so its moments and gap differ from the ground state's. Without spin–orbit coupling, and on a rough k-mesh, the gap is about 0.3 eV.", "The easy axis comes out as c. Spins at right angles to it, along a, cost 0.95 meV per magnetic atom more, so K = 0.76 MJ/m³.", "In meV per magnetic atom, the energy along a less that along c is made of +0.94 from spin–orbit coupling in second variation and +0.01 from the dipolar fields between the atoms (without a sample's shape). Half the change in each element's spin–orbit energy is Cd −0.01, Fe +1.02, O −0.06. That splits what two elements cause together equally between them, and would add up to the first part if second order were exact.", "Orbital moments are means over a site's atoms, projected on orthogonalised (Löwdin) atomic orbitals, in second variation, and positive where parallel to the atom's spin.", "The dipolar part is summed over the spin density of the run without spin–orbit coupling. It leaves out each atom's field on itself, taking an atom to be all the points that lie nearest to it. With touching spheres as the atoms, it would be +0.02 meV per magnetic atom, in place of +0.01.", "In its projected form, r²SCAN sees the spin density only along the direction that is being tested, so a tilt of the spins away from that direction has no exchange field.", "The finest k-mesh has 600 points, with a smearing of 0.05 eV. The directions are compared by their free energies at that smearing. The PAW data and the cutoff, of 594 eV, are the defaults of the DFT code.", "The anisotropy is for 0 K, and includes the dipolar energy. We haven't tested the orbital moments against measurements. The anisotropy belongs to the distorted crystal, and can be quite different in space group Fm-3m, with which the relaxation began.", "The remaining notes are on the crystal's structure and ground state.", "The crystal's relaxation began in space group Fm-3m with 15 atoms in the primitive cell, and didn't keep that symmetry."]}, "run_times": {"this_property": ["r²SCAN single point (15 atoms, 75 k-points, spin-polarised): 14 s on 4 vCPUs (Intel Xeon).", "NumPy and SciPy, dipolar sum over the spin density: 8 s on 4 vCPUs (Intel Xeon).", "r²SCAN single point with force-theorem magnetic anisotropy, continued from the converged state (15 atoms, 75 k-points, 600-point k-mesh for the non-self-consistent bands, spin-polarised): 2.3 min on 4 vCPUs (Intel Xeon).", "Together these used 11 vCPU-minutes."]}}